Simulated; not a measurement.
{"formula": "YSc4S5", "space_group": "Immm", "property": "optical response and colour of a metal", "method": {"name": "r²SCAN", "program": "dft", "known_error": "In our tests on 21 metals, its reflectance near 633 nm missed the measured one by 4 percentage points in the median, but by 19 to 28 in copper, TiN and AuAl₂, and in an earlier test by 38 in VN."}, "notes": ["The spectrum is that of independent particles, without local fields or spin–orbit coupling. The free electrons' damping isn't calculated, but taken as 0.1 eV. The transitions between bands are smeared by 0.1 eV, and their lifetimes, which would smooth peaks and dips, are left out.", "A reflectance is a flat surface's at normal incidence, and the colour is that of its mirror reflection in daylight. They and ε are means over polarisations. The film is free-standing and has that mean ε, and the sunlight is AM1.5G. The sphere is far smaller than the wavelength, and a value for a range is a mean over photon energy.", "The lowest plasmon is taken as the first energy at which ε₁ rises through zero with an ε₂ under 2, or under 5 if that zero is sharp. The strongest peak of energy loss can lie far higher."], "values": {"unscreened_plasma_energy_of_free_electrons_eV": 6.3, "least_unscreened_plasma_energy_over_polarisations_eV": 6.2, "polarisation_of_plasmon_and_onset": "none, as they are those of the mean ε", "lowest_plasmon_eV": 2.83, "interband_onset_eV": null, "width_of_clear_window_above_plasmon_eV": 0.0, "reflectance_percent": {"450 nm": 25, "550 nm": 65, "633 nm": 80, "650 nm": 82}, "permittivity_at_633_nm": {"ε1": -6.0, "ε2": 2.1}, "interband_ε2": {"0.5 eV": 6.7, "0.75 eV": 3.0, "1 eV": 2.0, "1.25 eV": 1.6, "1.5 eV": 1.5, "2 eV": 1.5, "3 eV": 1.1, "5 eV": 4.4}, "plasmonic_quality_−ε1/ε2_at_633_nm": 2.9, "colour_CIELAB": {"L*": 85, "a*": -2, "b*": 42, "C*": 42}, "sunlight_absorbed_by_an_opaque_piece_percent": 26, "daylight_through_a_10_nm_film_percent": 77, "width_of_hyperbolic_range_eV": 0.0, "absorption_of_a_small_sphere_in_water_um2_per_um3": {"400 to 700 nm": 59, "700 to 1350 nm": 3.4}, "mean_interband_ε2_from_800_to_2500_nm": 2.5}, "structure": {"cell": {"a": 3.724, "b": 5.295, "c": 18.661}, "sites": [["Y", "2a", 0, 0, 0], ["Sc", "4i", 0, 0, 0.203], ["Sc", "4i", 0, 0, 0.3993], ["S", "2d", 0.5, 0, 0.5], ["S", "4j", 0.5, 0, 0.1064], ["S", "4j", 0.5, 0, 0.3009]], "relaxed_in": "r²SCAN", "starting_structure": "a calculated one from the Alexandria database"}, "ground_state": {"method": "r²SCAN", "program": "dft", "energy_above_hull_meV_per_atom": 29, "magnetic_order": "none"}, "notes_on_the_results": {"notes": ["The free electrons' plasma energy is 6.30 eV (6.2 along a, 6.5 along b and 6.2 along c). With the transitions between bands, the lowest plasmon lies at 2.83 eV, where the mean ε₁ rises through zero and ε₂, with the free electrons' part, is 1.4. By axis, the lowest plasmons are: 2.84 eV along a, 2.81 eV along b and 2.86 eV along c.", "Up to 8 eV, the mean ε₂ of the transitions between bands has a local peak of 7.6 at 5.8 eV. It is already over 1 at 0.3 eV, the lowest energy that is looked at, so no onset is given. But it falls under 1 higher up. Counting only energies below 5 eV, it stays there longest from 3.10 eV, and that stretch ends at 3.83 eV. It is over 1 at the plasmon, so no clear window, in which it would stay under 1, opens there.", "At 633 nm, depending on the polarisation, it reflects 80% along a, 78% along b and 81% along c, a contrast of 4 points by the unrounded values.", "Between 0.5 and 5 eV, a small sphere of it in water absorbs with its most prominent peak at 2.25 eV, where its cross-section for each volume is 125 μm² per μm³ and ε is −3.5 + 1.8i for the polarisation that absorbs most. The sphere's plasmon needs ε₁ near −3.5 and a small ε₂."]}, "run_times": {"this_property": ["r²SCAN single point with independent-particle optics (10 atoms, 336 k-points, 84-point k-mesh for the optics, 125 bands, k·p interpolation between the k-points): 1.8 min on 4 vCPUs (AMD EPYC)."]}}